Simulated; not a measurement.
{"material": "amorphous SiZrO₄ on monolayer MoTe₂", "family": "amorphous insulators on monolayer channels", "design": {"channel": "MoTe2", "host": "Zr", "guest": "Si", "share": 0.5, "nitrogen": 0}, "what": "one periodic stack of amorphous SiZrO₄ and monolayer MoTe₂, with two interfaces", "formula": "Mo12Zr24H8O100Si24Te24", "method": "A stack is periodic, with one perfect trigonal prismatic sheet of 12 formula units between the two faces of a film of the insulator. The film was melted and quenched alone by the learned potential PET-MAD, with every mass set to 25 u, and four hydrogens on each face, which extra anions balance (two H₂O in an oxide). Restraints kept it within 21 Å, the anions apart, and each hydrogen on an anion near its face. That potential, with D3's dispersion, laid the sheet on the film and set the stack's height. Then r²SCAN+rVV10 relaxed its atoms for up to about eight steps at Γ, and r²SCAN at one other k-point lined up the sheet and the film's middle by the potentials at their atoms. The insulator's edges are medians over 6 cells of the glass alone, which PET-MAD quenched and r²SCAN relaxed. They are from PBE0 with 1/ε∞ of exact exchange, in one snapshot of PET-MAD's zero-point and 300 K vibrations. The sheet is cut from the 2H crystal, as r²SCAN+rVV10 relaxes that. Its edges are the free sheet's in HSE06, each moved as spin–orbit coupling moves r²SCAN's. The code is our DFT code, but for the crystal, the spin–orbit shifts and the glass's ε∞, which are VASP's.", "check_against_measurements": {"summary": "This method failed its check, against 20 barriers for holes by photoemission on MoS₂ and WS₂ of one or more layers. A change of insulator was 1.31 eV off (root mean square), where 0.5 was allowed and predicting no change gives 1.28. The values were 1.0 eV off, and the worst, one each of TiO₂ and ZnO, 2.5 eV. Three changes of channel on silica were 0.95 eV off, against 0.57. Six conduction edges by internal photoemission were from 0.4 eV too low to 1.4 eV too high. These figures are from before hydrogen was tethered to the anions in the melt. The channel's gap, which the barrier for electrons subtracts, is unchecked, as are the density, the permittivity and the bonds.", "properties": {}}, "caveats": ["The barriers rest on the dipoles of the film's faces, which the potential and the assumed amount of hydrogen set, and the standard errors leave that out. The potential feels no long-range field, and nothing keeps a film unpolarised. So a stack's barriers are for the film's middle, between faces whose own can differ by 2 eV. An insulator that is grown on a sheet may meet it quite differently, and its screening of the sheet's gap isn't included.", "A stack has a gap if r²SCAN gives it over 0.3 eV at its one k-point. The others are averaged in, and the mean is unsound if they are the majority.", "By our own rule, a cell is partly crystallised if its cations' strongest Bragg peak is over half a perfect crystal's. Glassy ones have 0.15 to 0.4 of it, and some lie between.", "The hybrid's gaps of these glasses can miss those of real films by about 2 eV either way. Silica's is 9.9 eV against a measured 8.9 (Afanas'ev and Stesmans, 2000).", "The quick quench leaves defects in some films, such as molecules of water, or silicon with under four anions."], "against_photoemission": "This very pair wasn't compared. In the check's SiO₂ on multilayer MoTe₂, the insulator's conduction edge over the channel's valence edge is 0.28 eV below one group's measured value. This design may miss by another amount.", "this_stack": {"electron_barrier_ev": 1.738, "hole_barrier_ev": 4.197, "r2scan_gap_at_one_k_point_ev": 1.495}, "mean_of_all_stacks": {"electron_barrier_ev": 1.732, "hole_barrier_ev": 4.203, "percent_with_a_gap": 100.0}, "partly_crystallised": false, "strongest_bragg_peak_of_the_cations": 0.185, "closest_pair_across_without_hydrogen": {"atoms": "Te–O", "angstrom": 3.05}, "hydrogens_on_no_anion": 0, "oxygens_with_two_or_more_hydrogens": 0, "silicons_with_under_four_anions": 0, "quench_ps": 13.8, "structure_from_learned_potential": {"lattice_angstrom": [[12.271, 0.0, 0.0], [-6.135, 10.627, 0.0], [0.0, 0.0, 27.376]], "sites_fractional": [["Mo", 0.1974, 0.6673, 0.0564], ["Te", 0.8652, 0.3353, 0.9898], ["Te", 0.8643, 0.3332, 0.1218], ["Mo", 0.3643, 0.0004, 0.0563], ["Te", 0.0301, 0.6661, 0.9908], ["Te", 0.0308, 0.6685, 0.1216], ["Mo", 0.1973, 0.1674, 0.0561], ["Te", 0.8634, 0.8323, 0.9895], ["Te", 0.864, 0.8342, 0.1208], ["Mo", 0.3631, 0.5002, 0.0568], ["Te", 0.0318, 0.1679, 0.99], ["Te", 0.03, 0.1665, 0.1213], ["Mo", 0.5302, 0.8328, 0.0557], ["Te", 0.1976, 0.5008, 0.9908], ["Te", 0.196, 0.5, 0.1223], ["Mo", 0.5304, 0.3342, 0.0564], ["Te", 0.1984, 0.0015, 0.9904], ["Te", 0.1971, 0.0005, 0.1214], ["Mo", 0.6964, 0.6668, 0.0557], ["Te", 0.3642, 0.335, 0.991], ["Te", 0.363, 0.333, 0.1221], ["Mo", 0.8644, 0.0003, 0.0553], ["Te", 0.5285, 0.6641, 0.9902], ["Te", 0.5304, 0.6675, 0.1216], ["Mo", 0.7008, 0.1675, 0.0554], ["Te", 0.3632, 0.8332, 0.9906], ["Te", 0.3646, 0.8344, 0.1218], ["Mo", 0.864, 0.4998, 0.0567], ["Te", 0.5327, 0.1673, 0.9916], ["Te", 0.534, 0.1681, 0.1204], ["Mo", 0.0308, 0.8346, 0.0555], ["Te", 0.6973, 0.4985, 0.9912], ["Te", 0.6968, 0.5011, 0.1218], ["Mo", 0.0304, 0.3338, 0.056], ["Te", 0.6969, 0.9983, 0.9895], ["Te", 0.698, 0.9999, 0.1209], ["O", 0.0329, 0.3422, 0.6768], ["Zr", 0.8744, 0.7955, 0.4792], ["Zr", 0.2696, 0.2454, 0.7308], ["O", 0.3994, 0.401, 0.3769], ["Si", 0.784, 0.1139, 0.5444], ["Zr", 0.5114, 0.9777, 0.7924], ["O", 0.53, 0.4751, 0.4579], ["O", 0.7448, 0.6961, 0.8054], ["O", 0.64, 0.9688, 0.4006], ["Zr", 0.1297, 0.7505, 0.4708], ["Si", 0.858, 0.4912, 0.5869], ["Zr", 0.7211, 0.1543, 0.416], ["O", 0.6656, 0.5642, 0.8866], ["O", 0.7458, 0.165, 0.7653], ["Si", 0.1873, 0.8475, 0.6489], ["Zr", 0.0511, 0.9894, 0.3189], ["O", 0.4875, 0.0446, 0.7308], ["O", 0.0813, 0.2118, 0.4556], ["Si", 0.9587, 0.0084, 0.7658], ["O", 0.1327, 0.4894, 0.4037], ["Zr", 0.4355, 0.8924, 0.4376], ["O", 0.4934, 0.9381, 0.5178], ["Zr", 0.9103, 0.6775, 0.3756], ["Si", 0.6486, 0.6611, 0.8511], ["O", 0.1072, 0.7651, 0.3901], ["O", 0.6717, 0.2635, 0.8707], ["Si", 0.8021, 0.4036, 0.3797], ["Zr", 0.5532, 0.1239, 0.5144], ["O", 0.7726, 0.6307, 0.5163], ["O", 0.8698, 0.843, 0.6383], ["O", 0.4679, 0.0894, 0.8291], ["O", 0.7134, 0.2618, 0.3589], ["O", 0.238, 0.7533, 0.6266], ["O", 0.6229, 0.9242, 0.7421], ["O", 0.7155, 0.9665, 0.5557], ["O", 0.3159, 0.3685, 0.5397], ["O", 0.0569, 0.0506, 0.3922], ["O", 0.4774, 0.8479, 0.6526], ["O", 0.5076, 0.7837, 0.4559], ["O", 0.2369, 0.3255, 0.6757], ["O", 0.5478, 0.1658, 0.6479], ["Zr", 0.1971, 0.5744, 0.5643], ["Si", 0.2716, 0.681, 0.7714], ["O", 0.3528, 0.8524, 0.3729], ["O", 0.315, 0.597, 0.632], ["O", 0.3033, 0.2026, 0.4546], ["O", 0.5545, 0.3453, 0.8182], ["O", 0.7393, 0.1437, 0.4915], ["O", 0.5186, 0.5362, 0.6553], ["O", 0.716, 0.0356, 0.6704], ["O", 0.3647, 0.808, 0.8005], ["O", 0.7207, 0.3759, 0.605], ["Si", 0.8246, 0.717, 0.756], ["Si", 0.4344, 0.0947, 0.6884], ["Si", 0.4652, 0.5175, 0.415], ["Zr", 0.7992, 0.2331, 0.8377], ["O", 0.3544, 0.3878, 0.7784], ["O", 0.5406, 0.0965, 0.441], ["O", 0.2145, 0.4849, 0.2846], ["O", 0.4345, 0.2219, 0.8959], ["O", 0.1467, 0.3796, 0.5932], ["Zr", 0.1209, 0.2665, 0.5282], ["O", 0.2619, 0.6915, 0.4539], ["Si", 0.977, 0.2025, 0.336], ["Zr", 0.7717, 0.7089, 0.5886], ["O", 0.1214, 0.8994, 0.6124], ["O", 0.1306, 0.6745, 0.535], ["O", 0.8011, 0.2816, 0.6675], ["O", 0.2913, 0.9253, 0.4687], ["Si", 0.1125, 0.2951, 0.6437], ["Zr", 0.7847, 0.9779, 0.8701], ["O", 0.9358, 0.6575, 0.4515], ["Zr", 0.3346, 0.0729, 0.2871], ["O", 0.4984, 0.1525, 0.3138], ["O", 0.9166, 0.6578, 0.7592], ["Si", 0.9444, 0.402, 0.6673], ["O", 0.9714, 0.4717, 0.6134], ["O", 0.3457, 0.5211, 0.4408], ["O", 0.5458, 0.4619, 0.565], ["Si", 0.6896, 0.2421, 0.6271], ["O", 0.149, 0.0365, 0.2523], ["O", 0.9338, 0.1903, 0.5473], ["O", 0.3752, 0.0611, 0.217], ["Zr", 0.6709, 0.8182, 0.4188], ["O", 0.123, 0.2867, 0.3534], ["O", 0.1302, 0.1036, 0.5409], ["Si", 0.5315, 0.2276, 0.8532], ["O", 0.952, 0.0765, 0.3071], ["Si", 0.3366, 0.7238, 0.6571], ["Zr", 0.4606, 0.3447, 0.5111], ["O", 0.7196, 0.6419, 0.7139], ["Zr", 0.7679, 0.4835, 0.4769], ["O", 0.8273, 0.3637, 0.4343], ["Si", 0.5908, 0.6381, 0.6969], ["O", 0.9239, 0.5089, 0.3491], ["O", 0.8854, 0.0676, 0.7359], ["O", 0.6852, 0.7884, 0.8808], ["O", 0.1705, 0.667, 0.3182], ["Zr", 0.4387, 0.5304, 0.5893], ["O", 0.6981, 0.1642, 0.5785], ["O", 0.9443, 0.3029, 0.3147], ["O", 0.501, 0.5895, 0.8338], ["O", 0.8933, 0.8655, 0.5492], ["O", 0.9394, 0.395, 0.8236], ["O", 0.4007, 0.1435, 0.5338], ["O", 0.8629, 0.6162, 0.6062], ["O", 0.5977, 0.7, 0.5787], ["Si", 0.2157, 0.7944, 0.3477], ["O", 0.2458, 0.1393, 0.3334], ["O", 0.6165, 0.3178, 0.4985], ["O", 0.2928, 0.5671, 0.7903], ["O", 0.6873, 0.7766, 0.4871], ["O", 0.3057, 0.7056, 0.7141], ["O", 0.1589, 0.4645, 0.5009], ["O", 0.2187, 0.9044, 0.3133], ["O", 0.8654, 0.9713, 0.4532], ["O", 0.9492, 0.8067, 0.3229], ["O", 0.3797, 0.6459, 0.545], ["O", 0.0989, 0.7643, 0.6947], ["O", 0.6593, 0.007, 0.8388], ["Si", 0.2278, 0.5435, 0.4492], ["O", 0.8727, 0.4744, 0.5298], ["Zr", 0.0102, 0.9764, 0.6031], ["O", 0.108, 0.1037, 0.756], ["O", 0.07, 0.884, 0.4852], ["O", 0.3149, 0.9712, 0.6659], ["Si", 0.409, 0.5381, 0.7867], ["O", 0.0466, 0.1468, 0.6311], ["Zr", 0.2343, 0.0512, 0.4963], ["Si", 0.9723, 0.0912, 0.426], ["Zr", 0.563, 0.808, 0.5282], ["O", 0.8173, 0.7619, 0.4071], ["Si", 0.0276, 0.6466, 0.7323], ["Si", 0.6066, 0.8893, 0.6815], ["O", 0.8663, 0.1616, 0.8861], ["O", 0.4958, 0.6177, 0.7411], ["O", 0.6382, 0.7793, 0.676], ["Si", 0.7562, 0.0681, 0.7291], ["O", 0.9131, 0.8671, 0.7466], ["O", 0.383, 0.1861, 0.7082], ["O", 0.7448, 0.4956, 0.3951], ["O", 0.8979, 0.1471, 0.3905], ["Zr", 0.2423, 0.2445, 0.388], ["O", 0.1244, 0.6465, 0.7742], ["O", 0.9676, 0.5089, 0.7067], ["O", 0.9126, 0.9973, 0.8223], ["Zr", 0.0934, 0.4805, 0.333], ["O", 0.5596, 0.6498, 0.3894], ["H", 0.1245, 0.9842, 0.2237], ["H", 0.4605, 0.0803, 0.2119], ["H", 0.5828, 0.1983, 0.3285], ["H", 0.2756, 0.5654, 0.2718], ["H", 0.3679, 0.1379, 0.9029], ["H", 0.0055, 0.4743, 0.8114], ["H", 0.6448, 0.4863, 0.8702], ["H", 0.4823, 0.3539, 0.8101]]}, "structure_after_r2scan": {"lattice_angstrom": [[12.271, 0.0, 0.0], [-6.135, 10.627, 0.0], [0.0, 0.0, 27.376]], "sites_fractional": [["Mo", 0.2304, 0.6556, 0.0554], ["Te", 0.8985, 0.3242, 0.9886], ["Te", 0.8963, 0.3207, 0.1215], ["Mo", 0.3964, 0.986, 0.0553], ["Te", 0.0626, 0.6526, 0.9893], ["Te", 0.0627, 0.6556, 0.1206], ["Mo", 0.2307, 0.156, 0.0555], ["Te", 0.8949, 0.8189, 0.9879], ["Te", 0.897, 0.8211, 0.1204], ["Mo", 0.3954, 0.4883, 0.0571], ["Te", 0.0652, 0.1561, 0.9892], ["Te", 0.0626, 0.1538, 0.1207], ["Mo", 0.5617, 0.8204, 0.0548], ["Te", 0.2302, 0.4882, 0.9902], ["Te", 0.2274, 0.488, 0.1218], ["Mo", 0.5619, 0.3218, 0.0557], ["Te", 0.2308, 0.989, 0.9896], ["Te", 0.2268, 0.9852, 0.1199], ["Mo", 0.7298, 0.655, 0.0549], ["Te", 0.3965, 0.3257, 0.9908], ["Te", 0.3958, 0.3207, 0.1223], ["Mo", 0.8985, 0.9865, 0.0542], ["Te", 0.5599, 0.6518, 0.9902], ["Te", 0.5643, 0.6564, 0.1213], ["Mo", 0.7341, 0.1568, 0.0541], ["Te", 0.3956, 0.8206, 0.9889], ["Te", 0.3969, 0.8212, 0.1214], ["Mo", 0.8962, 0.4865, 0.0556], ["Te", 0.5639, 0.1549, 0.9903], ["Te", 0.5662, 0.1545, 0.1194], ["Mo", 0.0608, 0.8199, 0.0539], ["Te", 0.7295, 0.4864, 0.9899], ["Te", 0.7295, 0.4883, 0.121], ["Mo", 0.0616, 0.3212, 0.0553], ["Te", 0.7309, 0.9867, 0.9893], ["Te", 0.7317, 0.9881, 0.1195], ["O", 0.0273, 0.3465, 0.6775], ["Zr", 0.864, 0.7962, 0.4794], ["Zr", 0.264, 0.249, 0.732], ["O", 0.3902, 0.4, 0.3772], ["Si", 0.7741, 0.1141, 0.5452], ["Zr", 0.5103, 0.9839, 0.7917], ["O", 0.5178, 0.4745, 0.4589], ["O", 0.7384, 0.6959, 0.806], ["O", 0.6272, 0.9687, 0.4019], ["Zr", 0.1185, 0.75, 0.471], ["Si", 0.853, 0.4952, 0.5865], ["Zr", 0.7103, 0.1542, 0.4167], ["O", 0.6621, 0.5738, 0.8893], ["O", 0.7334, 0.1637, 0.7632], ["Si", 0.1803, 0.8523, 0.648], ["Zr", 0.0427, 0.9915, 0.3181], ["O", 0.4774, 0.039, 0.7283], ["O", 0.0692, 0.2121, 0.4559], ["Si", 0.9523, 0.0115, 0.767], ["O", 0.1181, 0.4885, 0.4052], ["Zr", 0.4253, 0.8939, 0.438], ["O", 0.4827, 0.9392, 0.5185], ["Zr", 0.9007, 0.6785, 0.3756], ["Si", 0.6433, 0.6659, 0.852], ["O", 0.0977, 0.7677, 0.3904], ["O", 0.6763, 0.2786, 0.8674], ["Si", 0.7925, 0.4046, 0.3809], ["Zr", 0.5438, 0.1248, 0.5159], ["O", 0.7617, 0.631, 0.5166], ["O", 0.8607, 0.8439, 0.6382], ["O", 0.4737, 0.1025, 0.8253], ["O", 0.7056, 0.2625, 0.3598], ["O", 0.2309, 0.7571, 0.6266], ["O", 0.6166, 0.9234, 0.7411], ["O", 0.7045, 0.9666, 0.5568], ["O", 0.3052, 0.368, 0.5405], ["O", 0.0455, 0.0508, 0.3922], ["O", 0.4713, 0.8498, 0.6505], ["O", 0.4962, 0.7839, 0.457], ["O", 0.2299, 0.3262, 0.6757], ["O", 0.5417, 0.1724, 0.6481], ["Zr", 0.1867, 0.575, 0.5656], ["Si", 0.2685, 0.6896, 0.7718], ["O", 0.3418, 0.8526, 0.3737], ["O", 0.3038, 0.5981, 0.6328], ["O", 0.2918, 0.2028, 0.4554], ["O", 0.549, 0.3554, 0.8184], ["O", 0.7294, 0.1437, 0.4924], ["O", 0.5103, 0.537, 0.6561], ["O", 0.7104, 0.0368, 0.6695], ["O", 0.3607, 0.8155, 0.8016], ["O", 0.7158, 0.3805, 0.6048], ["Si", 0.8177, 0.72, 0.7565], ["Si", 0.4274, 0.0973, 0.6881], ["Si", 0.4533, 0.5161, 0.4157], ["Zr", 0.7976, 0.2395, 0.8348], ["O", 0.3468, 0.3932, 0.7787], ["O", 0.5311, 0.0985, 0.4426], ["O", 0.2151, 0.4899, 0.2899], ["O", 0.4364, 0.2223, 0.8955], ["O", 0.1373, 0.3799, 0.5937], ["Zr", 0.1111, 0.2675, 0.5284], ["O", 0.2515, 0.6913, 0.4542], ["Si", 0.9674, 0.2044, 0.3356], ["Zr", 0.7629, 0.7099, 0.5887], ["O", 0.111, 0.8998, 0.611], ["O", 0.1213, 0.6752, 0.5354], ["O", 0.7959, 0.287, 0.6676], ["O", 0.2802, 0.9248, 0.469], ["Si", 0.1045, 0.2967, 0.6444], ["Zr", 0.7817, 0.9859, 0.8721], ["O", 0.9252, 0.6591, 0.4516], ["Zr", 0.327, 0.0787, 0.2865], ["O", 0.4833, 0.1464, 0.3189], ["O", 0.9108, 0.6618, 0.7587], ["Si", 0.9395, 0.407, 0.6675], ["O", 0.9663, 0.475, 0.6129], ["O", 0.3321, 0.5181, 0.4407], ["O", 0.535, 0.4613, 0.5654], ["Si", 0.6835, 0.2468, 0.6276], ["O", 0.1397, 0.0383, 0.2522], ["O", 0.9241, 0.19, 0.5485], ["O", 0.3829, 0.0927, 0.2179], ["Zr", 0.6589, 0.8177, 0.4195], ["O", 0.1124, 0.2879, 0.3546], ["O", 0.1193, 0.1042, 0.5409], ["Si", 0.5338, 0.2382, 0.8518], ["O", 0.9439, 0.0793, 0.3065], ["Si", 0.3297, 0.7276, 0.6572], ["Zr", 0.4491, 0.3434, 0.5118], ["O", 0.7126, 0.6451, 0.7141], ["Zr", 0.7573, 0.4843, 0.4773], ["O", 0.8166, 0.3644, 0.4354], ["Si", 0.5836, 0.6405, 0.6972], ["O", 0.9147, 0.5107, 0.3508], ["O", 0.8794, 0.0708, 0.7365], ["O", 0.6791, 0.7959, 0.879], ["O", 0.1586, 0.6679, 0.3187], ["Zr", 0.4293, 0.5302, 0.5903], ["O", 0.6897, 0.1662, 0.5793], ["O", 0.9362, 0.3058, 0.3138], ["O", 0.4956, 0.5934, 0.834], ["O", 0.8827, 0.8669, 0.5491], ["O", 0.9387, 0.3976, 0.8166], ["O", 0.3898, 0.1435, 0.534], ["O", 0.8583, 0.6207, 0.6057], ["O", 0.5879, 0.6993, 0.5788], ["Si", 0.2056, 0.797, 0.3475], ["O", 0.2344, 0.1397, 0.3342], ["O", 0.6066, 0.3192, 0.4998], ["O", 0.2881, 0.5745, 0.7907], ["O", 0.677, 0.7774, 0.4878], ["O", 0.3043, 0.715, 0.7145], ["O", 0.1491, 0.4652, 0.5019], ["O", 0.2111, 0.907, 0.3126], ["O", 0.8541, 0.9721, 0.4533], ["O", 0.9411, 0.8084, 0.3239], ["O", 0.3695, 0.6456, 0.5457], ["O", 0.0948, 0.7719, 0.6947], ["O", 0.6577, 0.0147, 0.8384], ["Si", 0.216, 0.543, 0.4499], ["O", 0.866, 0.4779, 0.5293], ["Zr", 1.0, 0.9781, 0.6028], ["O", 0.102, 0.107, 0.7563], ["O", 0.0594, 0.8833, 0.4861], ["O", 0.308, 0.979, 0.6627], ["Si", 0.4033, 0.544, 0.7872], ["O", 0.0368, 0.1481, 0.6321], ["Zr", 0.2229, 0.0503, 0.4968], ["Si", 0.9611, 0.0918, 0.4258], ["Zr", 0.5516, 0.8078, 0.5289], ["O", 0.8052, 0.7618, 0.4077], ["Si", 0.0235, 0.6534, 0.7322], ["Si", 0.5996, 0.8907, 0.6803], ["O", 0.8664, 0.1721, 0.8828], ["O", 0.4893, 0.623, 0.7412], ["O", 0.6305, 0.7801, 0.6746], ["Si", 0.7492, 0.0681, 0.7285], ["O", 0.9057, 0.8703, 0.7469], ["O", 0.3773, 0.1887, 0.7096], ["O", 0.7338, 0.4954, 0.3962], ["O", 0.8869, 0.1473, 0.39], ["Zr", 0.2318, 0.2451, 0.3886], ["O", 0.1211, 0.6545, 0.7738], ["O", 0.9653, 0.5165, 0.7058], ["O", 0.9085, 0.0012, 0.8233], ["Zr", 0.0853, 0.4826, 0.334], ["O", 0.5472, 0.649, 0.3905], ["H", 0.1173, 0.9939, 0.2214], ["H", 0.4685, 0.1192, 0.2088], ["H", 0.5691, 0.1947, 0.3318], ["H", 0.2718, 0.5653, 0.2726], ["H", 0.3788, 0.1366, 0.9048], ["H", 0.0082, 0.4787, 0.8082], ["H", 0.653, 0.4988, 0.8739], ["H", 0.4753, 0.3632, 0.8131]]}, "definitions": "The barrier for holes is the channel's valence edge less the insulator's, and that for electrons is the insulator's conduction edge less the channel's. By our own rule, the glass's valence edge passes over one filled level for every 20 anions, which in oxides usually puts it 0.2 to 0.7 eV under the highest, and with nitrogen can put it further. Its conduction edge passes over up to as many empty levels that are spread over fewer than ten atoms.", "run_times": ["r²SCAN and HSE06 on the channel in our DFT code, 2 runs (3 to 12 atoms): 17 to 235 s each on 16 vCPUs (AMD EPYC, Intel Xeon).", "melt, quench and vibrations of the glass with PET-MAD, 6 runs (108 atoms): 3,154 to 3,234 s each on 4 vCPUs (AMD EPYC).", "r²SCAN relaxation of the glass in our DFT code, 6 runs (108 atoms): 109 to 678 s each on 16 vCPUs (AMD EPYC, Intel Xeon).", "levels of the glass in our DFT code, once with HSE06 and twice with dielectric-dependent PBE0, 6 runs (108 atoms): 219 to 726 s each on 16 vCPUs (AMD EPYC, Intel Xeon).", "melt and quench of the film with PET-MAD, 16 runs (156 atoms): 1,976 to 2,989 s each on 4 vCPUs (AMD EPYC).", "relaxation of the sheet on the film with PET-MAD and D3, 16 runs (192 atoms): 530 to 849 s each on 4 vCPUs (AMD EPYC).", "r²SCAN+rVV10 relaxation of the stack in our DFT code, 16 runs (192 atoms): 101 to 195 s each on 16 vCPUs (AMD EPYC, Intel Xeon)."]}